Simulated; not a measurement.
{"formula": "Na6AgBr8", "space_group": "Fm-3m", "property": "optical response and colour of a metal", "method": {"name": "r²SCAN+rVV10", "program": "dft", "known_error": "In our tests on 21 metals, its reflectance near 633 nm missed the measured one by 4 percentage points in the median, but by 19 to 28 in copper, TiN and AuAl₂, and in an earlier test by 38 in VN."}, "notes": ["The spectrum is that of independent particles, without local fields or spin–orbit coupling. The free electrons' damping isn't calculated, but taken as 0.1 eV. The transitions between bands are smeared by 0.1 eV, and their lifetimes, which would smooth peaks and dips, are left out.", "A reflectance is a flat surface's at normal incidence, and the colour is that of its mirror reflection in daylight. They and ε are means over polarisations. The film is free-standing and has that mean ε, and the sunlight is AM1.5G. The sphere is far smaller than the wavelength, and a value for a range is a mean over photon energy. The dip is the lowest clear local minimum from 390 to 750 nm, and its place is only rough.", "These are the figures of the magnetic order that is given, and can change much with that order. The plasma energy and colour can be far off if the moments are false.", "The lowest plasmon is taken as the first energy at which ε₁ rises through zero with an ε₂ under 2, or under 5 if that zero is sharp. The strongest peak of energy loss can lie far higher.", "The remaining notes are on the crystal's structure and ground state.", "Without a U, r²SCAN+rVV10 can turn an insulating oxide or halide with moments into a metal.", "r²SCAN+rVV10 can give a metal moments that are too large, or that the real one lacks, and can choose the wrong order."], "caution": "The crystal's structure or ground state is in some doubt; see the notes after the results.", "structure": {"cell": {"a": 11.696}, "sites": [["Na", "24d", 0, 0.25, 0.25], ["Ag", "4a", 0, 0, 0], ["Br", "8c", 0.25, 0.25, 0.25], ["Br", "24e", 0.2378, 0, 0]], "relaxed_in": "r²SCAN+rVV10", "starting_structure": "a calculated one from the Alexandria database"}, "values": {"unscreened_plasma_energy_of_free_electrons_eV": 0.73, "lowest_plasmon_eV": 0.56, "interband_onset_eV": null, "width_of_clear_window_above_plasmon_eV": 0.39, "reflectance_percent": {"450 nm": 8, "550 nm": 4, "633 nm": 7, "650 nm": 8}, "permittivity_at_633_nm": {"ε1": 2.2, "ε2": 1.3}, "dip_in_reflectance": {"wavelength_nm": 570, "reflectance_percent": 4}, "interband_ε2": {"0.5 eV": 0.36, "0.75 eV": 0.01, "1 eV": 1.7, "1.25 eV": 1.2, "1.5 eV": 1.2, "2 eV": 1.2, "3 eV": 0.32, "5 eV": 0.32}, "colour_CIELAB": {"L*": 27, "a*": 8, "b*": -9, "C*": 12}, "sunlight_absorbed_by_an_opaque_piece_percent": 91, "daylight_through_a_10_nm_film_percent": 94, "absorption_of_a_small_sphere_in_water_um2_per_um3": {"400 to 700 nm": 4.5, "700 to 1350 nm": 4.5}, "mean_interband_ε2_from_800_to_2500_nm": 0.88}, "ground_state": {"method": "r²SCAN+rVV10", "program": "dft", "energy_above_hull_meV_per_atom": 24, "magnetic_order": "ferromagnetic"}, "notes_on_the_results": {"notes": ["With the transitions between bands, the lowest plasmon lies at 0.56 eV, where the mean ε₁ rises through zero and ε₂, with the free electrons' part, is 0.42.", "Up to 8 eV, the mean ε₂ of the transitions between bands has local peaks of 2.1 at 1.1 eV, 1.6 at 1.8 eV and 0.98 at 2.8 eV. It is already over 1 at 0.3 eV, the lowest energy that is looked at, so no onset is given. But it falls under 1 higher up. Counting only energies below 5 eV, it stays there longest from 2.09 eV, and that stretch ends at 6.01 eV. It stays under 1 from the plasmon up to 0.95 eV, which is a clear window of 0.39 eV.", "Between 0.5 and 5 eV, a small sphere of it in water absorbs with its most prominent peak at 1.92 eV, where its cross-section for each volume is 8.3 μm² per μm³ and ε is 2.3 + 1.5i. The sphere's plasmon needs ε₁ near −3.5 and a small ε₂.", "The remaining notes are on the crystal's structure and ground state.", "The Ag ions lie on a symmetry axis and, by a rough count from the net moment, may have their d level partly filled. Uniform strains that split it led to no clearly lower state, but no run started from a Jahn–Teller distortion that alternates from ion to ion. So r²SCAN+rVV10 could have missed a gap that needs such a distortion, or an order of the orbitals or charges.", "The ground state's Fermi level lies about 0.2 eV below a gap of about 3.7 eV, with 1 hole between them for every 15 atoms."]}, "run_times": {"this_property": ["r²SCAN+rVV10 single point with independent-particle optics (15 atoms, 8×8×8 k-mesh, 175 bands, k·p interpolation between the k-points, spin-polarised): 94 s on 16 vCPUs (Intel Xeon)."]}}